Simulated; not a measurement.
{"formula": "Cs2HoTmSe4", "space_group": "P2/m", "property": "refractive index and optical absorption", "method": {"name": "r²SCAN+rVV10 by independent particles, moved to HSE06's gap, without excitons, local fields, phonons or spin–orbit coupling", "program": "our DFT code", "known_error": "We have no test with 4f electrons held in the core, and in our tests on 54 other crystals with direct gaps over 1.2 eV, it missed the refractive index measured below the gap by 3% on average."}, "notes": ["The 4f electrons of Ho and Tm are held in the core, so every transition from or to them is missing, and the real crystal can absorb light below these onsets.", "The onsets share the error of HSE06's gap. In our tests on six semiconductors with 4f electrons in the core, HSE06's gap was narrower than the measured one, mostly an edge of absorption, by 0.35 eV on average and by up to 0.6.", "The remaining notes are on the crystal's structure and ground state.", "Ho and Tm are calculated as trivalent, with their 4f electrons held in the core, so those moments and levels are left out. Their PAW files are pslibrary's, regenerated with an added f projector that was set by agreement with VASP.", "Tm's empty 4f level may really lie below the conduction band, and narrow the gap.", "The gap in r²SCAN+rVV10 is usually too narrow, unless a real 4f level lies inside it."], "structure": {"cell": {"a": 7.214, "b": 4.166, "c": 8.643, "beta": 106.15}, "sites": [["Cs", "1a", 0, 0, 0], ["Cs", "1e", 0.5, 0.5, 0], ["Ho", "1f", 0, 0.5, 0.5], ["Tm", "1g", 0.5, 0, 0.5], ["Se", "2m", 0.2304, 0, 0.6854], ["Se", "2n", 0.2736, 0.5, 0.3154]], "relaxed_in": "r²SCAN+rVV10", "starting_structure": "a calculated one from the Alexandria database"}, "values": {"refractive_index_at_long_wavelengths": 2.29, "electronic_permittivity": 5.24, "refractive_index_at_589_nm": 2.43, "refractive_index_at_589_nm_by_polarisation": {"perpendicular to the ab plane": 2.37, "along b": 2.46, "along a": 2.46}, "birefringence_at_long_wavelengths": 0.063, "birefringence_at_589_nm": 0.088, "abbe_number": null, "onset_of_direct_absorption_at_1_per_μm_eV": 3.34, "onset_above_band_gap_eV": 0.77, "onset_of_direct_absorption_at_10_per_μm_eV": 3.43, "direct_absorption_at_589_nm_per_μm": 0, "efficiency_of_an_ideal_solar_cell_0.5_μm_thick_by_direct_absorption_percent": 1.6}, "ground_state": {"method": "r²SCAN+rVV10", "program": "our DFT code", "energy_above_hull_meV_per_atom": 1, "magnetic_order_without_4f_moments": "none"}, "notes_on_the_results": {"notes": ["Every transition is moved up by 0.48 eV, which makes the least direct gap 2.57 eV, as in HSE06. That is also its band gap.", "The transition across r²SCAN+rVV10's least direct gap, at Γ, is forbidden or nearly so: its Kane energy 2|p|²/m is under 0.01 eV. The first transition at that point whose mean Kane energy is 1 eV or more lies 0.81 eV higher.", "Direct absorption that is under 1 per μm, but can still matter in a thick piece, begins at the least direct gap of 2.57 eV.", "The polarisations' onsets lie close together: their spread, from where one reaches 1 per μm to where all do, is 0.02 eV.", "Up to 10 eV, the mean ε₂, smoothed by 0.1 eV, has peaks of 7.0 at 4.2 eV and 8.2 at 7.3 eV.", "The mean index rises by 0.1264 from 656 to 486 nm, for an Abbe number of 11.3, which doesn't count, since the crystal absorbs at or near those wavelengths.", "Sunlight (AM1.5G) offers 5.4 mA/cm² above the band gap of 2.57 eV, of which a film 500 nm thick on a mirror, with no reflection at its front, absorbs 0.8. With only the radiative loss of a perfect absorber with that gap, a film's efficiency would be 1.6%."]}, "run_times": {"this_property": ["Our DFT code, HSE06 single point with band energies (8 atoms, 48 k-points, bands at 4 k-points): 3.0 min on 16 vCPUs (Intel Xeon).", "Our DFT code, r²SCAN+rVV10 single point with independent-particle optics (8 atoms, 72 k-points, 36-point k-mesh for the optics, 106 bands, k·p interpolation between the k-points): 83 s on 4 vCPUs (Intel Xeon).", "Our DFT code, r²SCAN+rVV10 single point with independent-particle optics (8 atoms, 72 k-points, 1 k-point for the optics, 26 empty bands): 35 s on 4 vCPUs (Intel Xeon).", "Together these used 56 vCPU-minutes."]}}